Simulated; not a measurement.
{"formula": "V4AlSiC2", "space_group": "P-6m2", "property": "electric field gradients and quadrupole couplings", "method": {"name": "r²SCAN", "program": "dft", "known_error": "In our tests on 74 crystals, 83 quadrupole couplings of various elements lay typically 10% from the measured ones, and within 25% four times in five, though small ones can be far off."}, "notes": ["The gradients are for atoms at rest. Vzz is the tensor's principal value of largest size. A coupling is the size of eQVzz/h, for the isotope's tabulated quadrupole moment Q (Stone, IAEA, INDC(NDS)-0833, 2021). A site's number counts its element's sites in the structure's order."], "caution": "Some of these results are doubtful; see the notes after them.", "structure": {"cell": {"a": 2.914, "c": 12.525}, "sites": [["V", "2g", 0, 0, 0.3482], ["V", "2h", "1/3", "2/3", 0.1707], ["Al", "1a", 0, 0, 0], ["Si", "1d", "1/3", "2/3", 0.5], ["C", "2i", "2/3", "1/3", 0.258]], "relaxed_in": "r²SCAN", "starting_structure": "a calculated one, made by putting other elements into a structure from the Materials Project or the Crystallography Open Database and relaxing it with the learned potential PET-OMat"}, "values": {"sites": {"V1": {"Vzz_1e21_V_per_m2": 0.5, "asymmetry": 0.0, "isotope": "51V", "quadrupole_coupling_size_MHz": 0.631, "highest_NQR_line_MHz": 0.135}, "V2": {"Vzz_1e21_V_per_m2": 1.48, "asymmetry": 0.0, "isotope": "51V", "quadrupole_coupling_size_MHz": 1.86, "highest_NQR_line_MHz": 0.399}, "Al": {"Vzz_1e21_V_per_m2": -3.44, "asymmetry": 0.0, "Vzz_axis": "along c", "isotope": "27Al", "quadrupole_coupling_size_MHz": 12.2, "highest_NQR_line_MHz": 3.66}, "Si": {"Vzz_1e21_V_per_m2": -7.1, "asymmetry": 0.0}, "C": {"Vzz_1e21_V_per_m2": 0.04, "asymmetry": 0.0}}}, "ground_state": {"method": "r²SCAN", "program": "dft", "energy_above_hull_meV_per_atom": 28, "magnetic_order": "none"}, "notes_on_the_results": {"notes": ["By Löwdin's projections, Al's p orbital along the axis of Vzz holds 0.99 electrons, and the two across it 0.71 each on average. These counts move charge from anions to cations, so they compare only between sites with like neighbours, and to about 0.03 electron. In our tests such counts followed large changes of a gradient, but not always those of about 10%.", "At V1, V2, Si and C, a coarser mesh of k-points may change the gradient by up to a quarter, or by 0.04 × 10²¹ V/m² where it is small."]}, "run_times": {"this_property": ["r²SCAN single point with electric field gradients (8 atoms, 5,488 k-points): 14 s on 16 vCPUs (AMD EPYC).", "r²SCAN single point with electric field gradients (8 atoms, 2,420 k-points): 21 s on 4 vCPUs (AMD EPYC).", "r²SCAN single point (8 atoms, 1,156 k-points): 18 s on 4 vCPUs (AMD EPYC).", "Together these used 6.3 vCPU-minutes."]}}